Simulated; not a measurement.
{"formula": "RbMnPO4", "space_group": "P2_1", "property": "magnetic ground state among collinear orders", "method": {"name": "r²SCAN+U (U = 1.7 eV on Mn)", "program": "dft", "known_error": "On oxides and halides with a U in our tests, it told rightly whether a magnet has a net moment or is an antiferromagnet in 158 of 184, missed measured ordered moments by 0.3 μB on average, and gave an order to 10 of 11 that really have none. Its competing phases and elements may have used one too. Put on one zero, their energies agreed within 0.13 meV per atom in nine of ten, but about one magnetic run in fifty ended in another state."}, "notes": ["The moments are spins alone, and a site's is that within a sphere whose radius is about 0.4 of its atom's shortest bond.", "A label such as Mn1 counts that element's sites, in the structure's order.", "In our tests on oxides of divalent Mn or Ni, the gap in r²SCAN with a U was mostly too narrow, by up to 1.8 eV."], "caution": "Some of these results are doubtful; see the notes after them.", "values": {"magnetic_order": "antiferromagnetic", "kind_of_order_is_decided_in_this_method": true, "net_moment_μB_per_formula_unit": 0.0, "site_moments_μB": {"Mn1": [4.1, -4.1], "Mn2": [4.06, -4.06]}, "list_of_orders": [{"order": "the ground state's order (spins opposed in all of the Mn1–Mn1 pairs at 4.16 Å, all of the Mn2–Mn2 pairs at 4.48 Å, all of the Mn1–Mn2 pairs at 5.21 Å and all at 5.85 Å)", "energy_meV_per_magnetic_atom": -4.3}, {"order": "spins opposed in all of the Mn1–Mn1 pairs at 4.16 Å, all of the Mn2–Mn2 pairs at 4.48 Å, all of the Mn1–Mn2 pairs at 5.21 Å and none at 5.85 Å", "energy_meV_per_magnetic_atom": -4.2}, {"order": "spins opposed in all of the Mn1–Mn1 pairs at 4.16 Å, none of the Mn2–Mn2 pairs at 4.48 Å, all of the Mn1–Mn2 pairs at 5.21 Å and all at 5.85 Å", "energy_meV_per_magnetic_atom": -3.9}, {"order": "parallel spins", "energy_meV_per_magnetic_atom": 0}]}, "structure": {"cell": {"a": 8.991, "b": 5.451, "c": 9.14, "beta": 90.56}, "sites": [["Rb", "2a", 0.0094, 0, 0.2012], ["Rb", "2a", 0.4891, 0.4584, 0.6907], ["Mn", "2a", 0.1612, 0.015, 0.5686], ["Mn", "2a", 0.3265, 0.4534, 0.091], ["P", "2a", 0.2048, 0.4731, 0.4236], ["P", "2a", 0.3014, 0.9554, 0.8993], ["O", "2a", 0.0518, 0.3884, 0.4848], ["O", "2a", 0.1884, 0.0631, 0.7889], ["O", "2a", 0.1879, 0.5337, 0.2598], ["O", "2a", 0.2652, 0.6962, 0.5073], ["O", "2a", 0.2675, 0.6801, 0.9231], ["O", "2a", 0.2867, 0.0913, 0.047], ["O", "2a", 0.3067, 0.2497, 0.4505], ["O", "2a", 0.4599, -0.0139, 0.8391]], "relaxed_in": "r²SCAN+U (U = 1.7 eV on Mn)", "starting_structure": "a calculated one from the Materials Project"}, "ground_state": {"method": "r²SCAN+U", "program": "dft", "energy_above_hull_meV_per_atom": 0}, "notes_on_the_results": {"notes": ["By their coarse meshes of k-points, the list's energies can be several meV off.", "Spins are opposed in all of the Mn1–Mn1 pairs at 4.16 Å and in all of the Mn2–Mn2 pairs at 4.48 Å. The spins form alternating (010) layers, 2.7 Å apart.", "This is the lowest state found from 19 collinear starts. The list's distances and energies, per Mn, are from rougher runs with fewer k-points, on the structure relaxed from parallel spins. With the full k-points, and relaxed only where that promised a gain, this state lies 4.3 meV per Mn below parallel spins. Relaxing this order promised next to no gain, so its structure is the one to which the parallel start relaxed. In rougher runs, whose k-points may differ, another magnetic order has nearly the lowest one's energy, and a gap in r²SCAN+U that is about 0.3 eV narrower. The list leaves out further states, from −3.7 up."]}}